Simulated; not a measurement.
{"formula": "CsZn4As3", "space_group": "P4/mmm", "property": "lattice thermal conductivity", "of": {"temperature_K": 600}, "method": {"name": "the phonons' Boltzmann equation with three-phonon, four-phonon and isotope scattering, and wave-like tunnelling between branches, on forces from r²SCAN", "program": "The DFT code, phono3py 4.13 and FourPhonon 1.3, with our own scripts for the force constants", "known_error": "In our tests near 300 K, some in PBEsol, crystals that were too anharmonic for this method or had imaginary modes came out at 0.3 to 4 times the measured value."}, "notes": ["An element's sites are numbered in the order in which the structure lists them.", "Wavevectors q are in the reciprocal axes of the conventional cell."], "caution": "Some of these results are doubtful; see the notes after them.", "structure": {"cell": {"a": 4.171, "c": 10.708}, "sites": [["Cs", "1a", 0, 0, 0], ["Zn", "4i", 0, 0.5, 0.3473], ["As", "1b", 0, 0, 0.5], ["As", "2h", 0.5, 0.5, 0.2206]], "relaxed_in": "r²SCAN", "starting_structure": "a measured one from the Crystallography Open Database"}, "values": {"conductivity_W_per_m_K": null}, "ground_state": {"method": "r²SCAN", "program": "dft", "energy_above_hull_meV_per_atom": 0, "magnetic_order": "none"}, "notes_on_the_results": {"notes": ["The conductivity isn't settled, since in displacements as large as thermal motion's at 600 K the cubic forces are 38.4% of the harmonic ones, and we trust force constants of the lattice at rest only up to 30%. The fitted force constants give no imaginary phonon.", "Its phonons' widths are on average 15.2% of their frequencies, counting none as over 100%, where we trust this perturbation theory only up to 8%. The solution itself came to 0.80 W/(m K), as a mean over directions. That and the figures below may be far off, and count as no values. In our tests, crystals that were too anharmonic mostly came out at 0.4 to 0.9 times their measured conductivities, but CuI at 4 times. The force constants were fitted to the forces in 90 randomly displaced supercells, without the long-range forces of Born charges, for which the crystal's gap in r²SCAN is too narrow.", "By direction, the solution came to 1.01 W/(m K) in the plane of a and b, and 0.38 along c.", "The heat capacity is 1.76 MJ/(m³ K). In displacements as large as classical thermal motion's, the cubic forces are 38% of the harmonic ones. The strongest bonds set that figure, which says little of a loosely held atom. Over all the modes, most of which carry little heat, the phonons' widths are on average 15.2% of their frequencies. Four-phonon collisions make 26% of the scattering of those that carry the heat.", "Half of the heat is carried by phonons below 42 cm⁻¹, and nine tenths below 99, in a spectrum that reaches 234. Half is carried by free paths of over 3.6 nm, in modes that hold 2.3% of the heat capacity. Half is carried by phonons that are faster than 1.8 km/s, and half by those that live longer than 2.6 ps. These medians follow whichever modes still carry the heat, so more scattering can raise them. Those figures are of the mean over directions. In the worst one, half of the heat is carried by modes that hold 0.21% of the heat capacity, and the carriers' velocities have a median component that way of 1.1 km/s, and their lifetimes a median of 6.1 ps. In the best, those are 1.7%, 1.5 km/s and 2.2 ps.", "By frequency, in steps of 20 cm⁻¹ from zero, the shares of the heat are 14, 33, 25, 13, 5, 3 and 3%, with 4% above 140. By branch, counted from the lowest at each wavevector, the first 6 carry 17, 21, 18, 7, 5 and 6%, and the other 18 together 25%.", "These are the 8 modes with the largest shares of the heat on this mesh of 1,125 wavevectors, each with its number of equivalent wavevectors, its frequency, speed and lifetime, and their joint share: branch 3 at q = (1/15, 0, 0), ×4, 21 cm⁻¹, 3.9 km/s, 16 ps, 5.5%; branch 2 at q = (1/15, 0, 1/5), ×8, 16 cm⁻¹, 1.8 km/s, 24 ps, 3.5%; branch 3 at q = (1/15, 0, 1/5), ×8, 27 cm⁻¹, 3.3 km/s, 5.7 ps, 2.7%; branch 1 at q = (1/15, 0, 0), ×4, 10 cm⁻¹, 1.8 km/s, 35 ps, 2.5%; branch 2 at q = (1/15, 1/15, 0), ×4, 19 cm⁻¹, 2.3 km/s, 16 ps, 1.7%; branch 3 at q = (1/15, 1/15, 0), ×4, 27 cm⁻¹, 3.4 km/s, 7.3 ps, 1.7%; branch 1 at q = (1/15, 1/15, 1/5), ×8, 17 cm⁻¹, 1.7 km/s, 14 ps, 1.6%; branch 2 at q = (1/15, 1/15, 1/5), ×8, 22 cm⁻¹, 2.1 km/s, 8.4 ps, 1.5%. The modes nearest Γ also stand for the longer waves that the mesh misses, so their shares, and those of the lowest frequencies, depend on the mesh. The four-phonon rates are sampled at random, so the lifetime and share of a mode that is scattered mostly that way can be far off.", "It would be 31% higher without four-phonon scattering, the same with one isotope of each element, and 1% lower by relaxation times, which treat every collision as resisting the flow. Tunnelling between modes gives 26% of it, or 0.21 W/(m K), which is left out of the shares of the heat above. Our own correction for the longest sound waves, which phono3py's mesh samples poorly, gives 7% of the conductivity. In grains of 100 nm, whose walls scatter every phonon, it is 0.74 W/(m K), or 92% as much. That includes 0.21 W/(m K) of tunnelling, which was calculated again with the walls' scattering added to the modes' widths. Of the heat in those grains, tunnelling aside, half is carried below 45 cm⁻¹ and nine tenths below 108, and the lowest three branches carry 52%. With tunnelling, the conductivity within such a grain is 0.93 W/(m K) along a, 0.93 along b and 0.35 along c. Tunnelling isn't calculated again for the mean values without four-phonon scattering and with one isotope of each element, but is held at 0.21 W/(m K).", "By the fitted force constants, the lowest optical mode at Γ is 31 cm⁻¹, moving the atoms mostly perpendicular to c, with 51% of its kinetic energy on As (38% on As1 and 13% on As2), 35% on Zn and 14% on Cs; and the lowest mode of the waves that double the cell, at Z, is 21 cm⁻¹, moving the atoms mostly perpendicular to c, with 55% of its kinetic energy on Zn and 45% on As (36% on As1). Under 40 cm⁻¹ the fit can be off by tens of cm⁻¹, and can hide a weak instability. A mode can be low because its atoms are heavy, so these shares needn't show which atom is held most loosely.", "At 600 K its phonons are strongly damped. Heat then also shifts their frequencies, which is left out, and can change the value by a third or more.", "A separate calculation of its harmonic spectrum, by frozen waves, found no imaginary mode at its own wavevectors.", "The remaining notes are on the crystal's structure and ground state.", "Learned potentials relaxed some other structures of this formula and put them higher, and DFT didn't calculate them, so one may still be lower.", "In r²SCAN, a gap as narrow as this crystal's is often half the real one, or less."]}, "run_times": {"this_property": ["Drawing of randomly displaced supercells: 1 s on 4 vCPUs (AMD EPYC).", "r²SCAN single point, 94 runs: from 13 s (24 atoms, 36 k-points) to 61 s (40 atoms, 36 k-points) on 16 vCPUs, summing to 39 min.", "phono3py and FourPhonon, phonon Boltzmann transport with three-phonon scattering and randomly sampled four-phonon processes, after a fit of force constants to given forces (8 atoms, 1,125 three-phonon q-points): 2.2 min on 16 vCPUs (Intel Xeon).", "Together these used 11 vCPU-hours."]}}